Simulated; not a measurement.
{"formula": "CrNi15Ge4", "space_group": "P4/mmm", "property": "orbital make-up of the electronic states", "method": {"name": "r²SCAN, with Löwdin's projections of the states", "program": "our DFT code", "known_error": "In our tests on 61 crystals, our DFT code and VASP agreed within 0.05 eV on a centre and 1 point on a share nine times in ten, but another choice of orbitals often changes a share by 10 to 60% of itself, and typically moves a centre by 0.1 eV, or by 0.3 for an early metal's d and 0.7 for a metal's p."}, "notes": ["Our DFT code projects the states on free atoms' orbitals, made orthogonal by Löwdin's method, and our own script averages over energy, so counts and shares are approximate.", "A shell's centre is the mean energy of the middle 80% of its filled states, over all its element's atoms, and its marks are the means around their 10% and 90% points. Its count includes its share of the bonds, so a formally empty shell has one too.", "Energies are from the Fermi level, and states are counted down to −12 eV, or −17 for Cr 3d, Ge 4s and Ge 4p. A shell may have gaps between its marks, so its centre is a mean and needn't be a level. Weight in a distant band can pull a mark far out, and the centre too.", "Densities of states are of both spins, and are converged to about 5%, except beside narrow peaks and in dips. Those at the Fermi level are averaged over about 0.1 eV, so beside a steep edge they take in its tail.", "The rest of the states lies in shells that aren't named, such as most elements' outer s, or in no orbital, as between the atoms. Most metals' empty p shells aren't projected on, so their neighbours' counts and shares take in part of that weight.", "The remaining notes are on the crystal's structure and ground state.", "r²SCAN puts the magnetic metals Cr, Fe and Co too low in energy beside many of their compounds, so one that has been made can seem unstable, most of all where that element is among its competing phases.", "r²SCAN can give a metal moments that are too large, or that the real one lacks, and can choose the wrong order."], "caution": "The crystal's structure or ground state is in some doubt; see the notes after the results.", "values": {"filled_shells": {"Cr 3d": {"electrons_per_atom": 5.1, "centre_eV": -2.56, "lower_mark_eV": -4.6, "upper_mark_eV": -0.5}, "Ni 3d": {"electrons_per_atom": 8.9, "centre_eV": -2.04, "lower_mark_eV": -4.0, "upper_mark_eV": -0.6}, "Ge 4s": {"electrons_per_atom": 1.5, "centre_eV": -9.87, "lower_mark_eV": -11.8, "upper_mark_eV": -3.5}, "Ge 4p": {"electrons_per_atom": 3.1, "centre_eV": -4.99, "lower_mark_eV": -7.4, "upper_mark_eV": -2.3}}, "states_at_the_fermi_level_per_eV_per_atom": 0.58, "mean_states_per_eV_per_atom_in_ranges_from_the_fermi_level": {"−1.5 to 0 eV": 1.94, "−0.3 to 0 eV": 1.13, "0 to 0.3 eV": 0.5, "0 to 1.5 eV": 0.52}, "shares_at_the_fermi_level_percent": {"Ni 3d": 85, "Cr 3d": 8, "Ge 4p": 3, "the rest": 3}, "states_at_the_fermi_level_per_eV_per_atom_of_its_element": {"Cr 3d": 0.94, "Ni 3d": 0.66, "Ge 4s": 0.014, "Ge 4p": 0.09}}, "structure": {"cell": {"a": 3.532, "c": 17.63}, "sites": [["Cr", "1a", 0, 0, 0], ["Ni", "1c", 0.5, 0.5, 0], ["Ni", "2e", 0, 0.5, 0.5], ["Ni", "2h", 0.5, 0.5, 0.1996], ["Ni", "2h", 0.5, 0.5, 0.3996], ["Ni", "4i", 0, 0.5, 0.0989], ["Ni", "4i", 0, 0.5, 0.2994], ["Ge", "2g", 0, 0, 0.1998], ["Ge", "2g", 0, 0, 0.4]], "relaxed_in": "r²SCAN", "starting_structure": "a calculated one from the Alexandria database"}, "ground_state": {"method": "r²SCAN", "program": "our DFT code", "energy_above_hull_meV_per_atom": 11, "magnetic_order": "ferromagnetic", "kind_of_order_is_decided_in_this_method": false}, "notes_on_the_results": {"notes": ["Within 1.5 eV of the Fermi level the density of states, per eV and atom and averaged over about 0.1 eV, is highest (3.28) at −1.25 eV. It stays above half of that from −1.73 to −0.73 eV, which reaches beyond those 1.5 eV. Within 1.5 eV of the Fermi level it is lowest (0.41) at +0.10 eV.", "The remaining notes are on the crystal's structure and ground state.", "The magnetic order is undecided, since the lowest states are too close to rank with confidence."]}, "run_times": {"this_property": ["Our DFT code, r²SCAN single point with density of states (20 atoms, 300 k-points, 1,444-point k-mesh for the density of states, spin-polarised): 4.3 min on 16 vCPUs (Intel Xeon)."]}}